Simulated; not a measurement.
{"formula": "AgTi6S12", "space_group": "C2/m", "property": "orbital make-up of the electronic states", "method": {"name": "r²SCAN, with Löwdin's projections of the states", "program": "our DFT code", "known_error": "In our tests on 61 crystals, our DFT code and VASP agreed within 0.05 eV on a centre and 1 point on a share nine times in ten, but another choice of orbitals often changes a share by 10 to 60% of itself, and typically moves a centre by 0.1 eV, or by 0.3 for an early metal's d and 0.7 for a metal's p."}, "notes": ["Our DFT code projects the states on free atoms' orbitals, made orthogonal by Löwdin's method, and our own script averages over energy, so counts and shares are approximate.", "A shell's centre is the mean energy of the middle 80% of its filled states, over all its element's atoms, and its marks are the means around their 10% and 90% points. Its count includes its share of the bonds, so a formally empty shell has one too.", "Energies are from the Fermi level, and states are counted down to −12 eV, or −17 for Ti 3d and S 3p. A shell may have gaps between its marks, so its centre is a mean and needn't be a level. Weight in a distant band can pull a mark far out, and the centre too.", "Densities of states are of both spins, and are converged to about 5%, except beside narrow peaks and in dips. Those at the Fermi level are averaged over about 0.1 eV, so beside a steep edge they take in its tail.", "The rest of the states lies in shells that aren't named, such as most elements' outer s, or in no orbital, as between the atoms. Most metals' empty p shells aren't projected on, so their neighbours' counts and shares take in part of that weight."], "values": {"filled_shells": {"Ag 4d": {"electrons_per_atom": 9.7, "centre_eV": -4.23, "lower_mark_eV": -5.6, "upper_mark_eV": -2.2}, "Ti 3d": {"electrons_per_atom": 2.6, "centre_eV": null, "lower_mark_eV": null, "upper_mark_eV": -1.5}, "S 3p": {"electrons_per_atom": 4.6, "centre_eV": -3.53, "lower_mark_eV": -5.4, "upper_mark_eV": -1.7}}, "states_at_the_fermi_level_per_eV_per_atom": 0.36, "mean_states_per_eV_per_atom_in_ranges_from_the_fermi_level": {"−1.5 to 0 eV": 0.18, "−0.3 to 0 eV": 0.18, "0 to 0.3 eV": 0.58, "0 to 1.5 eV": 0.98}, "shares_at_the_fermi_level_percent": {"Ti 3d": 78, "S 3p": 15, "Ag 4d": 1, "the rest": 6}, "states_at_the_fermi_level_per_eV_per_atom_of_its_element": {"Ag 4d": 0.059, "Ti 3d": 0.9, "S 3p": 0.089}}, "structure": {"cell": {"a": 13.887, "b": 10.288, "c": 5.945, "beta": 115}, "sites": [["Ag", "2a", 0, 0, 0], ["Ti", "4i", 0.2568, 0, 0.2535], ["Ti", "8j", 0.2485, 0.3335, 0.2533], ["S", "4i", 0.1392, 0, 0.4749], ["S", "4i", 0.3637, 0, 0.0255], ["S", "8j", 0.1363, 0.3321, 0.4716], ["S", "8j", 0.1395, 0.1676, 0.9717]], "relaxed_in": "r²SCAN", "starting_structure": "a calculated one from the Materials Project"}, "ground_state": {"method": "r²SCAN", "program": "our DFT code", "energy_above_hull_meV_per_atom": 0, "magnetic_order": "none"}, "notes_on_the_results": {"notes": ["Part of Ti 3d lies far down, among the s bands, which pull its lower mark down to −8.5 eV, and can pull its centre too, which comes out at −3.65 eV, so neither is given as a value.", "Within 1.5 eV of the Fermi level the density of states, per eV and atom and averaged over about 0.1 eV, is highest (1.90) at +1.30 eV. Unaveraged, it is under 0.002, as in a gap or a very light band, from about −0.54 to −0.29 eV."]}, "run_times": {"this_property": ["Our DFT code, r²SCAN single point with density of states (19 atoms, 175 k-points, 972-point k-mesh for the density of states): 67 s on 16 vCPUs (AMD EPYC)."]}}